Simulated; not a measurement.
{"material": "Fd-3m NdMg₂(100) on Cmmm Ta₅B₆(111)", "family": "joints between two conductors", "design": {"substrate": "Ta5B6", "film": "NdMg2", "fit": 1}, "method": "One abrupt interface between two stoichiometric slabs in vacuum, at 0 K, with the film strained to the substrate. Indices are on the axes of each space group's standard setting. Each crystal was relaxed beforehand in r²SCAN+rVV10 in VASP. The learned potential PET-MAD ranked its faces and endings, and with D3 chose the arrangement, and but for magnetic metals and some other magnets set the film's thinning and inner displacements and each slab's far face, which DFT holds as they are. r²SCAN+rVV10 in our DFT code (PAW, 480 eV, dipole correction) relaxed up to 6 Å on each side of the interface, and the same atoms of each slab alone, for up to three pairs of endings. The values are those of the pair with the highest work of separation less the cost of its two cuts, which is the potential's less what the bare slabs gain in DFT.", "check_against_measurements": {"summary": "The works were compared with published values for 30 pairs. The 6 pairs of solid elements, whose values rest on estimated surface energies, were 0.27 J/m² off (root mean square), but the 24 of a metal on a carbide, nitride or boride, mostly measured as liquid drops and then raised by 28% (the median by which the solid metals' calculated surface energies exceed their liquids' measured surface tensions), were 1.3 J/m² too high on average, and their differences hardly beat predicting none (1.15 against 1.26 J/m²). The work functions of 41 faces, nearly all of elements, were 0.31 eV off, and 0.11 eV too low on average. Works between other compounds, and the distance, are unchecked. About a fifth of the library was added after this comparison: most of its magnets, ordered alloys and semimetals, every crystal of over 24 atoms, and those with Pr, Nd or a noble gas.", "properties": {"work of separation": {"bar": "missed, with an error in a change of 1.18 J/m², against a bar of 0.45 and 1.44 for predicting no change", "least_change_taken_as_resolved": "1.45 J/m²"}, "contact potential": {"bar": "missed, with an error in a change of 0.41 eV, against a bar of 0.30 and 0.82 for predicting no change", "least_change_taken_as_resolved": "0.45 eV"}}}, "warnings": ["The 4f electrons of Nd are held in the core, as for a trivalent atom, by pslibrary's PAW files with an added f projector that was set by agreement with VASP.", "Nothing tests how far the two crystals would react in time, or whether this interface could be grown. Other faces, endings or oxygen contents can give very different values."], "caution": "Some of these results are doubtful; see the notes after them.", "substrate": {"formula": "Ta5B6", "space_group": "Cmmm", "lattice_lengths_A": [3.14, 22.601, 3.281], "face": "(111)", "cells_in_the_ending": 1, "outer_planes_before_relaxing": "Ta₂B, B at 0.3 Å, Ta₂B at 0.8 Å, B at 1.0 Å", "on_the_relaxed_bare_face": "each element's outermost atom lies at a depth of 0.0 Å for B and 0.1 Å for Ta", "bare_work_function_eV": 4.41}, "film": {"formula": "NdMg2", "space_group": "Fd-3m", "lattice_lengths_A": [8.653, 8.653, 8.653], "face": "(100)", "cells_in_the_ending": 1, "outer_planes_before_relaxing": "Nd, Mg₂ at 1.1 Å, Nd at 2.2 Å", "on_the_relaxed_bare_face": "each element's outermost atom lies at a depth of 0.0 Å for Nd and 0.7 Å for Mg", "note": "The lattice lengths are the unstrained crystal's, and the bare levels the strained film's.", "bare_work_function_eV": 3.03}, "fit": "4 cells of NdMg₂(100) on 3 of Ta₅B₆(111), with [01-1] along [3-1-2], in 154.7 Å² and 270 atoms; the film is strained by +3.9% and −0.6% in the plane and −1.1% along its normal", "values": {"work_of_separation_J_per_m2": 2.72, "shortest_distance_across_A": 2.39, "contact_potential_eV": -1.38}, "standard_errors": {"work_of_separation_J_per_m2": 0.01, "contact_potential_eV": 0.06, "shortest_distance_across_A": 0.02}, "definitions": {"work_of_separation_J_per_m2": "The energy to part the interface into two relaxed slabs, with the film still strained.", "shortest_distance_across_A": "The shortest distance between an atom of the substrate and one of the film.", "contact_potential_eV": "The film's work function less the substrate's, on the bare faces that join.", "standard_errors": "Rough allowances for tied endings, a field in a slab, charge in r²SCAN's bands or a semimetal's gap on the k-mesh. They aren't statistical, and leave out the method's own error."}, "search": ["the learned potential PET-MAD, with D3's dispersion, relaxed 96 placings of 9 pairs of endings, and has a work of separation of 2.96 J/m² for this one", "Ta₅B₆ ends, before relaxing and in one cell of its face, in Ta₂B, B at 0.3 Å, Ta₂B at 0.8 Å, B at 1.0 Å", "NdMg₂ ends, before relaxing and in one cell of its face, in Nd, Mg₂ at 1.1 Å, Nd at 2.2 Å", "the potential has no spin, and was given La in place of Nd"], "other_endings": ["in the same DFT with NdMg₂ ending in Mg, Nd at 1.1 Å, Mg₂ at 2.2 Å (the cut goes through a plane of Mg₂, and leaves it partly filled, with Mg), which ranks 0.01 J/m² behind: contact potential −1.26 eV and work of separation 2.74 J/m², with a bare work function of 3.15 eV for NdMg₂ and Mg–B nearest across (its joined cell's furthest atom, of Nd, moved 3.54 Å; less sure, for a rearranged joined cell, a rearranged bare slab and a slab that may have changed form)", "in the same DFT with NdMg₂ ending in Mg₂, Nd at 1.1 Å, Mg₂ at 2.2 Å, which ranks 0.16 J/m² behind: contact potential −0.93 eV and work of separation 2.56 J/m², with a bare work function of 3.48 eV for NdMg₂ and Mg–B nearest across (its joined cell's furthest atom, of Mg, moved 1.69 Å; less sure, for a rearranged joined cell)", "another pair of endings ties with the first, in this ranking or in the potential's alone, so its values could have come first"], "bonding": "shortest distance across 2.39 Å (Mg–B, the film's atom first); contacts within 1.17 times their covalent radii and 0.7 Å of both atoms' shortest: Mg–B 5.8 per nm² at 2.39–2.59 Å, Nd–B 7.8 per nm² at 2.47–3.04 Å, Mg–Ta 8.4 per nm² at 2.86–3.26 Å, Nd–Ta 5.8 per nm² at 2.97–3.77 Å", "structure": {"cell_A": [[-5.627, 11.357, 0.0], [-13.625, 0.0, 0.0], [0.0, 0.0, 40.32]], "symbols": "B Ta B B Ta Ta B B Ta Ta B B Ta B B Ta Ta B B Ta Ta B B Ta B B Ta Ta B B Ta Ta B B Ta B B Ta Ta B B Ta Ta B B Ta B B Ta Ta B B Ta Ta B B Ta B B Ta Ta B B Ta Ta B B Ta B B Ta Ta B B Ta Ta B B Ta B B Ta Ta B B Ta Ta B B Ta B B Ta Ta B B Ta Ta B B Ta B B Ta Ta B B Ta Ta B B Ta B B Ta Ta B B Ta Ta B B Ta B B Ta Ta B B Ta Ta B B Ta B B Ta Ta B B Ta Ta B B Ta B B Ta Ta B B Ta Ta B B Ta B B Ta Ta B B Ta Ta B B Ta B B Ta Ta B B Ta Ta B B Ta B B Ta Ta B B Ta Ta B B Ta B B Ta Ta B B Ta Ta B Mg Mg Nd Mg Mg Nd Mg Mg Nd Mg Mg Nd Mg Mg Nd Mg Mg Nd Mg Mg Nd Mg Mg Nd Mg Mg Nd Mg Mg Nd Mg Mg Nd Mg Mg Nd Mg Mg Nd Mg Mg Nd Mg Mg Nd Mg Mg Nd Mg Mg Nd Mg Mg Nd Mg Mg Nd Mg Mg Nd Mg Mg Nd Mg Mg Nd Mg Mg Nd Mg Mg Nd", "substrate_atoms": 198, "positions_from_the_learned_potential_A": [[-8.47, 10.86, 7.36], [-6.23, 10.02, 7.52], [-8.47, 9.18, 7.53], [-6.2, 3.78, 8.03], [-8.48, 3.14, 8.08], [-6.2, 1.34, 8.26], [-8.48, 0.66, 8.11], [-9.57, 8.17, 8.47], [-7.29, 7.55, 8.75], [-9.56, 5.71, 8.93], [-7.28, 5.03, 8.8], [-6.11, 11.12, 9.54], [-8.4, 10.23, 9.66], [-6.11, 9.33, 9.71], [-8.38, 4.08, 10.21], [-6.11, 3.35, 10.32], [-8.39, 1.56, 10.45], [-6.12, 0.84, 10.54], [-7.21, 8.48, 10.9], [-9.47, 7.76, 10.97], [-7.2, 5.96, 11.14], [-9.47, 5.23, 11.22], [-8.3, 11.34, 11.78], [-6.03, 10.45, 11.86], [-8.3, 9.56, 11.95], [-6.02, 4.32, 12.47], [-8.3, 3.58, 12.54], [-6.03, 1.78, 12.72], [-8.3, 1.07, 12.79], [-9.38, 8.71, 13.16], [-7.11, 7.99, 13.23], [-9.38, 6.2, 13.41], [-7.11, 5.47, 13.49], [-4.84, 0.21, 14.01], [-8.2, 10.68, 14.1], [-5.93, 9.79, 14.19], [-8.2, 4.53, 14.72], [-5.93, 3.8, 14.79], [-8.2, 2.01, 14.97], [-5.93, 1.28, 15.04], [-7.02, 8.95, 15.38], [-9.29, 8.21, 15.47], [-7.02, 6.41, 15.66], [-9.29, 5.68, 15.75], [-7.01, 0.43, 16.26], [-5.83, 10.91, 16.36], [-8.11, 10.01, 16.42], [-5.84, 4.75, 16.98], [-8.11, 4.03, 17.07], [-5.83, 2.23, 17.2], [-8.12, 1.51, 17.29], [-9.2, 9.15, 17.63], [-6.93, 8.41, 17.65], [-9.2, 6.63, 17.93], [-6.92, 5.91, 17.98], [-4.64, 0.65, 18.56], [-8.01, 11.1, 18.53], [-5.75, 10.23, 18.71], [-8.01, 4.98, 19.35], [-5.73, 4.25, 19.29], [-7.99, 2.51, 19.41], [-5.74, 1.72, 19.48], [-6.85, 9.24, 19.72], [-9.1, 8.65, 19.9], [-6.81, 6.9, 20.1], [-9.08, 6.19, 20.27], [-17.55, 10.86, 7.36], [-15.31, 10.02, 7.52], [-17.55, 9.18, 7.53], [-15.28, 3.78, 8.03], [-3.94, 3.14, 8.08], [-1.66, 1.34, 8.26], [-3.94, 0.66, 8.11], [-5.03, 8.17, 8.47], [-16.38, 7.55, 8.75], [-5.02, 5.71, 8.93], [-2.74, 5.03, 8.8], [-15.19, 11.12, 9.54], [-17.48, 10.23, 9.66], [-15.19, 9.33, 9.71], [-3.84, 4.08, 10.21], [-15.2, 3.35, 10.32], [-3.85, 1.56, 10.45], [-1.58, 0.84, 10.54], [-16.29, 8.48, 10.9], [-4.93, 7.76, 10.97], [-16.29, 5.96, 11.14], [-4.93, 5.23, 11.22], [-17.39, 11.34, 11.78], [-15.11, 10.45, 11.86], [-17.38, 9.56, 11.95], [-15.11, 4.32, 12.47], [-3.76, 3.58, 12.54], [-1.49, 1.78, 12.72], [-3.76, 1.07, 12.79], [-4.84, 8.71, 13.16], [-16.2, 7.99, 13.23], [-4.84, 6.2, 13.41], [-16.2, 5.47, 13.49], [-0.3, 0.21, 14.01], [-17.28, 10.68, 14.1], [-15.01, 9.79, 14.19], [-3.66, 4.53, 14.72], [-15.01, 3.8, 14.79], [-3.66, 2.0, 14.97], [-1.39, 1.28, 15.04], [-16.09, 8.95, 15.4], [-4.73, 8.22, 15.47], [-16.1, 6.42, 15.66], [-4.74, 5.68, 15.72], [-2.48, 0.43, 16.26], [-14.9, 10.92, 16.38], [-17.18, 10.04, 16.45], [-14.92, 4.76, 16.99], [-3.56, 4.03, 17.05], [-1.3, 2.23, 17.23], [-3.57, 1.51, 17.29], [-4.65, 9.18, 17.63], [-15.99, 8.46, 17.71], [-4.65, 6.65, 17.87], [-16.01, 5.92, 17.97], [-13.75, 0.65, 18.63], [-17.09, 11.15, 18.64], [-14.81, 10.29, 18.78], [-3.48, 5.02, 19.25], [-14.87, 4.25, 19.31], [-3.48, 2.45, 19.47], [-1.23, 1.75, 19.53], [-15.89, 9.38, 19.84], [-4.57, 8.65, 19.89], [-15.98, 6.95, 20.08], [-4.57, 6.25, 20.15], [-13.01, 10.86, 7.36], [-10.77, 10.02, 7.52], [-13.01, 9.18, 7.53], [-10.74, 3.78, 8.03], [-13.02, 3.14, 8.08], [-10.74, 1.34, 8.26], [-13.03, 0.66, 8.11], [-14.11, 8.17, 8.47], [-11.84, 7.55, 8.75], [-14.1, 5.71, 8.93], [-11.82, 5.03, 8.8], [-10.65, 11.12, 9.54], [-12.94, 10.23, 9.66], [-10.65, 9.33, 9.71], [-12.92, 4.08, 10.21], [-10.65, 3.35, 10.32], [-12.93, 1.56, 10.45], [-10.67, 0.84, 10.54], [-11.75, 8.48, 10.9], [-14.02, 7.76, 10.97], [-11.74, 5.96, 11.14], [-14.01, 5.23, 11.22], [-12.84, 11.34, 11.78], [-10.57, 10.45, 11.86], [-12.84, 9.56, 11.95], [-10.57, 4.32, 12.47], [-12.84, 3.58, 12.54], [-10.57, 1.78, 12.72], [-12.84, 1.07, 12.79], [-13.93, 8.71, 13.16], [-11.65, 7.99, 13.23], [-13.93, 6.2, 13.41], [-11.65, 5.47, 13.49], [-9.38, 0.21, 14.01], [-12.74, 10.68, 14.1], [-10.47, 9.79, 14.19], [-12.74, 4.53, 14.72], [-10.47, 3.8, 14.79], [-12.74, 2.01, 14.98], [-10.47, 1.28, 15.05], [-11.56, 8.94, 15.41], [-13.82, 8.22, 15.48], [-11.55, 6.4, 15.68], [-13.83, 5.68, 15.74], [-11.56, 0.44, 16.29], [-10.37, 10.9, 16.35], [-12.64, 10.02, 16.44], [-10.39, 4.74, 17.03], [-12.66, 4.03, 17.09], [-10.39, 2.24, 17.24], [-12.67, 1.51, 17.32], [-13.73, 9.17, 17.67], [-11.47, 8.42, 17.72], [-13.74, 6.66, 17.91], [-11.47, 5.92, 18.04], [-9.19, 0.7, 18.59], [-12.54, 11.13, 18.54], [-10.27, 10.24, 18.7], [-12.59, 5.0, 19.33], [-10.31, 4.26, 19.39], [-12.62, 2.47, 19.49], [-10.29, 1.82, 19.54], [-11.34, 9.35, 19.85], [-13.64, 8.69, 19.98], [-11.39, 6.87, 20.2], [-13.7, 6.28, 20.18], [-10.19, 8.05, 32.96], [-12.88, 6.65, 32.96], [-10.13, 4.5, 31.97], [-9.56, 10.21, 30.93], [-8.12, 7.34, 30.92], [-11.54, 7.36, 29.93], [-11.48, 3.8, 28.77], [-8.78, 5.23, 28.77], [-14.24, 5.94, 27.71], [-10.84, 5.94, 26.61], [-12.24, 8.78, 26.61], [-7.4, 5.82, 25.45], [-9.89, 7.94, 24.93], [-12.77, 6.6, 24.62], [-10.2, 4.75, 23.33], [-9.82, 11.29, 20.9], [-8.38, 7.38, 22.45], [-11.31, 8.97, 22.52], [-7.38, 2.37, 32.96], [-10.07, 0.97, 32.96], [-12.95, 10.18, 31.97], [-6.75, 4.53, 30.93], [-5.3, 1.66, 30.92], [-8.73, 1.68, 29.93], [-14.29, 9.48, 28.77], [-11.6, 10.91, 28.77], [-11.43, 0.26, 27.71], [-8.02, 0.26, 26.61], [-9.43, 3.1, 26.61], [-4.67, 0.32, 25.11], [-7.53, 2.41, 24.27], [-10.22, 1.03, 24.54], [-13.51, 10.2, 23.83], [-7.36, 4.55, 21.77], [-5.66, 2.14, 21.85], [-8.69, 0.35, 21.32], [-18.41, 10.88, 32.96], [-7.48, 9.49, 32.96], [-4.73, 7.34, 31.97], [-12.15, 1.7, 30.93], [-16.34, 10.18, 30.92], [-6.14, 10.2, 29.93], [-6.07, 6.64, 28.77], [-17.0, 8.07, 28.77], [-8.84, 8.78, 27.71], [-5.43, 8.78, 26.61], [-1.21, 0.26, 26.61], [-15.65, 8.68, 25.51], [-18.33, 10.86, 24.44], [-7.53, 9.61, 24.38], [-4.89, 7.19, 22.98], [-11.62, 1.85, 22.07], [-16.43, 9.49, 22.12], [-6.14, 10.98, 21.37], [-15.6, 5.21, 32.96], [-4.66, 3.81, 32.96], [-1.91, 1.66, 31.97], [-14.97, 7.37, 30.93], [-13.52, 4.5, 30.92], [-3.32, 4.52, 29.93], [-3.26, 0.96, 28.77], [-14.19, 2.39, 28.77], [-6.02, 3.1, 27.71], [-2.62, 3.1, 26.61], [-4.02, 5.94, 26.61], [-12.83, 3.09, 25.37], [-15.42, 5.23, 24.63], [-4.81, 3.72, 24.59], [-1.71, 2.17, 22.56], [-14.41, 7.23, 22.45], [-13.05, 4.56, 21.74], [-3.35, 4.62, 21.91]], "relaxed_positions_A": [[-8.47, 10.86, 7.36], [-6.23, 10.02, 7.52], [-8.47, 9.18, 7.53], [-6.2, 3.78, 8.03], [-8.48, 3.14, 8.08], [-6.2, 1.34, 8.26], [-8.48, 0.66, 8.11], [-9.57, 8.17, 8.47], [-7.29, 7.55, 8.75], [-9.56, 5.71, 8.93], [-7.28, 5.03, 8.8], [-6.11, 11.12, 9.54], [-8.4, 10.23, 9.66], [-6.11, 9.33, 9.71], [-8.38, 4.08, 10.21], [-6.11, 3.35, 10.32], [-8.39, 1.56, 10.45], [-6.12, 0.84, 10.54], [-7.21, 8.48, 10.9], [-9.47, 7.76, 10.97], [-7.2, 5.96, 11.14], [-9.47, 5.23, 11.22], [-8.3, 11.34, 11.78], [-6.03, 10.45, 11.86], [-8.3, 9.56, 11.95], [-6.02, 4.32, 12.47], [-8.3, 3.58, 12.54], [-6.03, 1.78, 12.72], [-8.3, 1.07, 12.79], [-9.38, 8.71, 13.16], [-7.11, 7.99, 13.23], [-9.38, 6.2, 13.41], [-7.11, 5.47, 13.49], [-4.84, 0.21, 14.01], [-8.2, 10.68, 14.1], [-5.93, 9.79, 14.19], [-8.2, 4.53, 14.72], [-5.93, 3.8, 14.79], [-8.19, 2.01, 14.97], [-5.93, 1.28, 15.04], [-7.01, 8.94, 15.39], [-9.28, 8.2, 15.47], [-7.0, 6.41, 15.66], [-9.28, 5.69, 15.75], [-7.01, 0.44, 16.28], [-5.82, 10.91, 16.37], [-8.1, 10.01, 16.43], [-5.83, 4.75, 16.99], [-8.1, 4.03, 17.08], [-5.81, 2.23, 17.2], [-8.1, 1.51, 17.29], [-9.19, 9.14, 17.64], [-6.91, 8.41, 17.67], [-9.18, 6.63, 17.94], [-6.9, 5.92, 17.98], [-4.62, 0.66, 18.59], [-7.99, 11.09, 18.55], [-5.73, 10.23, 18.73], [-8.0, 4.96, 19.42], [-5.73, 4.27, 19.3], [-7.98, 2.51, 19.41], [-5.73, 1.74, 19.47], [-6.85, 9.24, 19.74], [-9.1, 8.64, 19.94], [-6.82, 6.9, 20.11], [-9.08, 6.16, 20.28], [-17.55, 10.86, 7.36], [-15.31, 10.02, 7.52], [-17.55, 9.18, 7.53], [-15.28, 3.78, 8.03], [-3.94, 3.14, 8.08], [-1.66, 1.34, 8.26], [-3.94, 0.66, 8.11], [-5.03, 8.17, 8.47], [-16.38, 7.55, 8.75], [-5.02, 5.71, 8.93], [-2.74, 5.03, 8.8], [-15.19, 11.12, 9.54], [-17.48, 10.23, 9.66], [-15.19, 9.33, 9.71], [-3.84, 4.08, 10.21], [-15.2, 3.35, 10.32], [-3.85, 1.56, 10.45], [-1.58, 0.84, 10.54], [-16.29, 8.48, 10.9], [-4.93, 7.76, 10.97], [-16.29, 5.96, 11.14], [-4.93, 5.23, 11.22], [-17.39, 11.34, 11.78], [-15.11, 10.45, 11.86], [-17.38, 9.56, 11.95], [-15.11, 4.32, 12.47], [-3.76, 3.58, 12.54], [-1.49, 1.78, 12.72], [-3.76, 1.07, 12.79], [-4.84, 8.71, 13.16], [-16.2, 7.99, 13.23], [-4.84, 6.2, 13.41], [-16.2, 5.47, 13.49], [-0.3, 0.21, 14.01], [-17.28, 10.68, 14.1], [-15.01, 9.79, 14.19], [-3.66, 4.53, 14.72], [-15.01, 3.8, 14.79], [-3.65, 2.01, 14.96], [-1.38, 1.29, 15.05], [-16.09, 8.94, 15.41], [-4.73, 8.22, 15.47], [-16.08, 6.42, 15.66], [-4.73, 5.68, 15.73], [-2.47, 0.44, 16.27], [-14.9, 10.91, 16.38], [-17.18, 10.03, 16.46], [-14.91, 4.76, 17.0], [-3.55, 4.03, 17.07], [-1.28, 2.23, 17.24], [-3.56, 1.51, 17.3], [-4.64, 9.17, 17.64], [-15.98, 8.45, 17.73], [-4.63, 6.65, 17.89], [-16.0, 5.92, 17.98], [-13.73, 0.65, 18.66], [-17.08, 11.14, 18.62], [-14.8, 10.29, 18.81], [-3.48, 5.01, 19.29], [-14.86, 4.27, 19.33], [-3.47, 2.47, 19.49], [-1.21, 1.74, 19.56], [-15.9, 9.39, 19.86], [-4.55, 8.63, 19.92], [-15.96, 6.93, 20.08], [-4.57, 6.27, 20.18], [-13.01, 10.86, 7.36], [-10.77, 10.02, 7.52], [-13.01, 9.18, 7.53], [-10.74, 3.78, 8.03], [-13.02, 3.14, 8.08], [-10.74, 1.34, 8.26], [-13.03, 0.66, 8.11], [-14.11, 8.17, 8.47], [-11.84, 7.55, 8.75], [-14.1, 5.71, 8.93], [-11.82, 5.03, 8.8], [-10.65, 11.12, 9.54], [-12.94, 10.23, 9.66], [-10.65, 9.33, 9.71], [-12.92, 4.08, 10.21], [-10.65, 3.35, 10.32], [-12.93, 1.56, 10.45], [-10.67, 0.84, 10.54], [-11.75, 8.48, 10.9], [-14.02, 7.76, 10.97], [-11.74, 5.96, 11.14], [-14.01, 5.23, 11.22], [-12.84, 11.34, 11.78], [-10.57, 10.45, 11.86], [-12.84, 9.56, 11.95], [-10.57, 4.32, 12.47], [-12.84, 3.58, 12.54], [-10.57, 1.78, 12.72], [-12.84, 1.07, 12.79], [-13.93, 8.71, 13.16], [-11.65, 7.99, 13.23], [-13.93, 6.2, 13.41], [-11.65, 5.47, 13.49], [-9.38, 0.21, 14.01], [-12.74, 10.68, 14.1], [-10.47, 9.79, 14.19], [-12.74, 4.53, 14.72], [-10.47, 3.8, 14.79], [-12.73, 2.01, 14.98], [-10.47, 1.29, 15.05], [-11.55, 8.93, 15.41], [-13.82, 8.22, 15.49], [-11.54, 6.41, 15.68], [-13.81, 5.68, 15.74], [-11.56, 0.45, 16.3], [-10.36, 10.9, 16.36], [-12.64, 10.01, 16.46], [-10.38, 4.75, 17.03], [-12.64, 4.03, 17.11], [-10.37, 2.25, 17.22], [-12.65, 1.52, 17.33], [-13.72, 9.17, 17.68], [-11.45, 8.42, 17.74], [-13.72, 6.66, 17.92], [-11.45, 5.93, 18.04], [-9.18, 0.7, 18.59], [-12.53, 11.13, 18.59], [-10.25, 10.24, 18.74], [-12.59, 4.99, 19.42], [-10.3, 4.27, 19.36], [-12.58, 2.47, 19.54], [-10.29, 1.82, 19.48], [-11.34, 9.35, 19.87], [-13.63, 8.7, 20.0], [-11.38, 6.87, 20.22], [-13.69, 6.29, 20.19], [-10.27, 7.97, 32.95], [-12.96, 6.58, 32.95], [-10.21, 4.43, 31.96], [-9.63, 10.14, 30.92], [-8.19, 7.26, 30.91], [-11.62, 7.28, 29.92], [-11.55, 3.73, 28.76], [-8.86, 5.15, 28.76], [-14.32, 5.86, 27.7], [-10.91, 5.86, 26.6], [-12.31, 8.7, 26.6], [-7.47, 5.74, 25.48], [-9.95, 7.84, 24.91], [-12.79, 6.52, 24.6], [-10.26, 4.6, 23.12], [-9.7, 11.29, 20.98], [-8.51, 7.29, 22.44], [-11.35, 9.0, 22.48], [-7.45, 2.29, 32.95], [-10.14, 0.9, 32.95], [-13.02, 10.11, 31.96], [-6.82, 4.46, 30.92], [-5.38, 1.58, 30.91], [-8.8, 1.6, 29.92], [-14.37, 9.4, 28.76], [-11.67, 10.83, 28.76], [-11.5, 0.18, 27.7], [-8.1, 0.18, 26.6], [-9.5, 3.02, 26.6], [-4.72, 0.29, 25.18], [-7.6, 2.35, 24.26], [-10.29, 0.96, 24.59], [-13.6, 10.19, 23.85], [-7.28, 4.54, 21.87], [-5.71, 2.07, 21.84], [-8.94, 0.44, 21.31], [-18.49, 10.81, 32.95], [-7.55, 9.42, 32.95], [-4.8, 7.27, 31.96], [-12.23, 1.62, 30.92], [-16.41, 10.1, 30.91], [-6.21, 10.12, 29.92], [-6.15, 6.56, 28.76], [-17.08, 7.99, 28.76], [-8.91, 8.7, 27.7], [-5.5, 8.7, 26.6], [-1.28, 0.18, 26.6], [-15.79, 8.54, 25.58], [-18.42, 10.8, 24.47], [-7.65, 9.59, 24.31], [-5.1, 7.35, 22.97], [-11.92, 1.83, 22.32], [-16.46, 9.44, 22.19], [-6.1, 10.93, 21.38], [-15.67, 5.13, 32.95], [-4.74, 3.74, 32.95], [-1.99, 1.59, 31.96], [-15.04, 7.3, 30.92], [-13.6, 4.42, 30.91], [-3.4, 4.44, 29.92], [-3.33, 0.89, 28.76], [-14.26, 2.31, 28.76], [-6.1, 3.02, 27.7], [-2.69, 3.02, 26.6], [-4.09, 5.86, 26.6], [-12.91, 3.01, 25.47], [-15.46, 5.15, 24.61], [-4.89, 3.69, 24.59], [-1.79, 2.15, 22.53], [-14.39, 7.27, 22.45], [-13.21, 4.57, 21.82], [-3.47, 4.64, 21.9]], "largest_force_eV_per_A": 0.047}, "notes_on_the_results": {"warnings": ["The joined cell has rearranged, moving an atom of Nd in NdMg₂ by 2.1 Å, and another search could end elsewhere.", "The crystals have begun to react or mix, and the values include that. These atoms have lost at least half of their shortest bonds to their own crystal, and are bonded to the other: 1 Mg of NdMg₂ (from Mg to B)."]}, "run_times": ["structure search with the learned potential PET-MAD and D3 (270 atoms): 1,479 s on 16 vCPUs (AMD EPYC).", "r²SCAN+rVV10 relaxation of a slab in our DFT code, 7 runs (72 to 270 atoms): 55 to 2,379 s each on 16 vCPUs (AMD EPYC).", "r²SCAN+rVV10 single point of a slab in our DFT code, 4 runs (198 to 270 atoms): 181 to 573 s each on 60 vCPUs (AMD EPYC, Intel Xeon).", "r²SCAN+rVV10 single point of a slab in our DFT code, 3 runs (72 atoms): 63 to 317 s each on 16 vCPUs (AMD EPYC, Intel Xeon)."]}